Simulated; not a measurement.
{"formula": "V6GeAs", "space_group": "Pm-3", "property": "electric field gradients and quadrupole couplings", "method": {"name": "r²SCAN", "program": "dft", "known_error": "In our tests on 74 crystals, 83 quadrupole couplings of various elements lay typically 10% from the measured ones, and within 25% four times in five, though small ones can be far off."}, "notes": ["The gradients are for atoms at rest. Vzz is the tensor's principal value of largest size. A coupling is the size of eQVzz/h, for the isotope's tabulated quadrupole moment Q (Stone, IAEA, INDC(NDS)-0833, 2021)."], "caution": "Some of these results are doubtful; see the notes after them.", "values": {"sites": {"V": {"Vzz_1e21_V_per_m2": 0.97, "asymmetry": 0.81, "Vzz_axis": "along ⟨100⟩", "isotope": "51V", "quadrupole_coupling_size_MHz": 1.22, "highest_NQR_line_MHz": 0.243}, "Ge": {"Vzz_1e21_V_per_m2": 0.0}, "As": {"Vzz_1e21_V_per_m2": 0.0}}}, "structure": {"cell": {"a": 4.721}, "sites": [["V", "6f", 0.2523, 0, 0.5], ["Ge", "1a", 0, 0, 0], ["As", "1b", 0.5, 0.5, 0.5]], "relaxed_in": "r²SCAN", "starting_structure": "a calculated one, made by putting other elements into a structure from the Materials Project or the Crystallography Open Database and relaxing it with the learned potential PET-OMat"}, "ground_state": {"method": "r²SCAN", "program": "dft", "energy_above_hull_meV_per_atom": 0, "magnetic_order": "none"}, "notes_on_the_results": {"notes": ["By Löwdin's projections, V's d orbitals hold 4.08 electrons, and dxy + dx²−y² − (dxz + dyz)/2 − dz² is +0.06, with z along the axis of Vzz. These counts move charge from anions to cations, so they compare only between sites with like neighbours, and to about 0.03 electron. A positive imbalance makes Vzz more positive, but uneven p orbitals, which aren't counted, often outweigh it.", "Where the asymmetry is near 1, Vzz's sign and axis say little."]}, "run_times": {"this_property": ["r²SCAN single point with electric field gradients (8 atoms, 3,456 k-points): 8 s on 16 vCPUs (AMD EPYC).", "r²SCAN single point with electric field gradients (8 atoms, 2,000 k-points): 16 s on 4 vCPUs (AMD EPYC).", "r²SCAN single point (8 atoms, 864 k-points): 13 s on 4 vCPUs (AMD EPYC).", "Together these used 4.1 vCPU-minutes."]}}